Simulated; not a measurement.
{"formula": "V5Si", "space_group": "Cmmm", "property": "surface energy and work function", "of": {"face": "(1 1 0)", "termination": "half a plane of V, with V at 0.62 Å and V at 1.28 Å beneath it as cut"}, "method": {"name": "r²SCAN on a slab", "program": "dft"}, "notes": ["The cut leaves half of one plane on each side, and a face that ends in a whole plane can have very different values.", "The cut breaks 49.4 V–V (2.51 to 3.02 Å) and 19.8 V–Si (2.57 to 2.83 Å) bonds per nm², for the two new faces together.", "The slab is bare and stoichiometric. A learned potential (PET-OMat) chose its cut and starting positions, from which r²SCAN relaxed it."], "caution": "Some of these results are doubtful; see the notes after them.", "structure": {"cell": {"a": 4.076, "b": 12.319, "c": 3.12}, "sites": [["V", "2a", 0, 0, 0], ["V", "4i", 0, 0.3305, 0], ["V", "4j", 0, 0.1595, 0.5], ["Si", "2c", 0.5, 0, 0.5]], "relaxed_in": "r²SCAN", "starting_structure": "a calculated one from the Alexandria database", "slab": {"atoms": 72, "thickness_A": 11.6, "surface_cell": {"a": 6.24, "b": 12.98, "gamma": 90.0}}}, "values": {"surface_energy_J_per_m2": null, "work_function_eV": null}, "ground_state": {"method": "r²SCAN", "program": "dft", "energy_above_hull_meV_per_atom": 69, "magnetic_order": "antiferromagnetic", "kind_of_order_is_decided_in_this_method": false}, "notes_on_the_results": {"notes": ["Those differ slightly, which adds to the error of any difference between the runs, and can by itself fail a check.", "The slab, or the cell that it's set against, may not have kept the crystal's state of spins and orbitals. So its figures are unreliable, and none is given as a value.", "The remaining notes are on the crystal's structure and ground state.", "The magnetic order is undecided, since the lowest states are too close to rank with confidence. Only some starts reach its moments, and DFT often gives such a metal moments that the real one lacks, so this one's may not be real."], "on_the_method": {"known_error": "None applies, since it gives no value."}}, "run_times": {"this_property": ["The learned potential PET-OMat, first guess at the structure, which DFT may not use (12 atoms): 11 s on 4 vCPUs (AMD EPYC).", "The learned potential PET-OMat, screening and relaxations of candidate slabs, 4 runs: from 26 s (at most 121 atoms, 1 face) to 1.9 min (at most 96 atoms, 12 faces) on 16 vCPUs, summing to 4.4 min.", "r²SCAN relaxation in a fixed cell, 3 runs (spin-polarised, cell with vacuum): from 94 s (24 atoms, 54 k-points, 5 steps) to 3.5 min (36 atoms, 36 k-points, 7 steps) on 16 vCPUs (AMD EPYC), summing to 7.5 min.", "r²SCAN single point, 9 runs (spin-polarised): from 54 s (12 atoms, 1,377 k-points) to 7.5 min (72 atoms, 45 k-points, cell with vacuum) on 16 vCPUs, summing to 26 min.", "r²SCAN relaxation in a fixed cell, with its SCF unconverged (72 atoms, 18 k-points, spin-polarised, cell with vacuum, 2 steps): 2.0 h on 16 vCPUs (AMD EPYC).", "r²SCAN relaxation in a fixed cell (72 atoms, 18 k-points, spin-polarised, cell with vacuum, 6 steps): 5.2 h on 32 vCPUs (Intel Xeon).", "r²SCAN relaxation in a fixed cell (72 atoms, 18 k-points, spin-polarised, cell with vacuum, 6 steps): 29 min on 16 vCPUs (AMD EPYC).", "Together these used 216 vCPU-hours.", "These runs were for 5 cuts of its faces together."]}}